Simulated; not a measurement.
{"formula": "Pb3Po2Br2", "space_group": "C2/m", "property": "electric field gradients and quadrupole couplings", "method": {"name": "r²SCAN+rVV10", "program": "dft", "known_error": "In our tests on 74 crystals, 83 quadrupole couplings of various elements lay typically 10% from the measured ones, and within 25% four times in five, though small ones can be far off."}, "notes": ["The gradients are for atoms at rest. Vzz is the tensor's principal value of largest size. A coupling is the size of eQVzz/h, for the isotope's tabulated quadrupole moment Q (Stone, IAEA, INDC(NDS)-0833, 2021). A site's number counts its element's sites in the structure's order.", "Spin–orbit coupling is left out, which can move the gradients at and beside Pb and Po. In our tests it moved some heavy elements' by next to nothing, and Bi's in Bi₂Se₃ by over half.", "The remaining notes are on the crystal's structure and ground state.", "Nearly all the compounds of Po from which the hull is built are copies of like elements' compounds, so a missing competing phase is likelier than usual.", "Without spin–orbit coupling, the gap in r²SCAN+rVV10 of a compound of Pb, Bi or Po can be far wider than the real one, as it is in PbTe and Bi₂Te₃.", "With spin–orbit coupling a gap in r²SCAN+rVV10 is usually too narrow, so it needn't be nearer the real one than the gap without."], "structure": {"cell": {"a": 15.042, "b": 4.621, "c": 7.555, "beta": 101.52}, "sites": [["Pb", "2a", 0, 0, 0], ["Pb", "4i", 0.2599, 0, 0.7729], ["Po", "4i", 0.3831, 0, 0.1674], ["Br", "4i", 0.126, 0, 0.3649]], "relaxed_in": "r²SCAN+rVV10", "starting_structure": "a guess, made by putting other elements into another crystal's structure, with its cell estimated from like compounds, by learned potentials and a fit to DFT's volumes"}, "values": {"sites": {"Pb1": {"Vzz_1e21_V_per_m2": 26.8, "asymmetry": 0.01}, "Pb2": {"Vzz_1e21_V_per_m2": -16.4, "asymmetry": 0.26}, "Po": {"Vzz_1e21_V_per_m2": -9.77, "asymmetry": 0.08}, "Br": {"Vzz_1e21_V_per_m2": 7.72, "asymmetry": 0.3, "Vzz_axis": "towards a neighbouring Pb", "isotope": "79Br", "quadrupole_coupling_size_MHz": 57.6, "highest_NQR_line_MHz": 29.2}}}, "ground_state": {"method": "r²SCAN+rVV10", "program": "dft", "energy_above_hull_meV_per_atom": 47, "magnetic_order": "none"}, "notes_on_the_results": {"notes": ["By Löwdin's projections, Br's p orbital along the axis of Vzz holds 1.74 electrons, and the two across it 1.83 each on average. These counts move charge from anions to cations, so they compare only between sites with like neighbours, and to about 0.03 electron. In our tests an imbalance of under 0.2 electron followed the gradient poorly.", "We haven't compared a gradient at Pb1, Pb2 and Po with measurement, so the known error doesn't cover it."]}, "run_times": {"this_property": ["r²SCAN+rVV10 single point with electric field gradients (7 atoms, 162 k-points): 40 s on 4 vCPUs (Intel Xeon).", "r²SCAN+rVV10 single point (7 atoms, 162 k-points): 39 s on 4 vCPUs (Intel Xeon).", "Together these used 5.3 vCPU-minutes."]}}